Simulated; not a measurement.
{"formula": "Sr2RhCu3", "space_group": "Fmmm", "property": "optical response and colour of a metal", "method": {"name": "r²SCAN", "program": "dft", "known_error": "In our tests on 21 metals, its reflectance near 633 nm missed the measured one by 4 percentage points in the median, but by 19 to 28 in copper, TiN and AuAl₂, and in an earlier test by 38 in VN."}, "notes": ["The spectrum is that of independent particles, without local fields or spin–orbit coupling. The free electrons' damping isn't calculated, but taken as 0.1 eV. The transitions between bands are smeared by 0.1 eV, and their lifetimes, which would smooth peaks and dips, are left out.", "A reflectance is a flat surface's at normal incidence, and the colour is that of its mirror reflection in daylight. They and ε are means over polarisations. The film is free-standing and has that mean ε, and the sunlight is AM1.5G. The sphere is far smaller than the wavelength, and a value for a range is a mean over photon energy. The dip is the lowest clear local minimum from 390 to 750 nm, and its place is only rough.", "r²SCAN puts the filled d bands of Cu too high, so any transitions from them begin too low, in a true metal by some tenths of an eV.", "The lowest plasmon is taken as the first energy at which ε₁ rises through zero with an ε₂ under 2, or under 5 if that zero is sharp. The strongest peak of energy loss can lie far higher."], "structure": {"cell": {"a": 8.373, "b": 8.654, "c": 14.497}, "sites": [["Sr", "8f", 0.25, 0.25, 0.25], ["Sr", "8h", 0, 0.2458, 0], ["Rh", "8i", 0, 0, 0.1654], ["Cu", "8i", 0, 0, 0.3335], ["Cu", "16n", 0.2474, 0, 0.4172]], "relaxed_in": "r²SCAN", "starting_structure": "a calculated one from the Alexandria database"}, "values": {"unscreened_plasma_energy_of_free_electrons_eV": 3.88, "least_unscreened_plasma_energy_over_polarisations_eV": 3.32, "polarisation_of_plasmon_and_onset": "along a", "lowest_plasmon_eV": 7.12, "interband_onset_eV": null, "reflectance_percent": {"450 nm": 52, "550 nm": 46, "633 nm": 46, "650 nm": 47}, "permittivity_at_633_nm": {"ε1": 1.3, "ε2": 14}, "dip_in_reflectance": {"wavelength_nm": 520, "reflectance_percent": 46}, "interband_ε2": {"0.5 eV": 38, "0.75 eV": 29, "1 eV": 17, "1.25 eV": 15, "1.5 eV": 15, "2 eV": 14, "3 eV": 11, "5 eV": 3.4}, "colour_CIELAB": {"L*": 74, "a*": 3, "b*": -4, "C*": 5}, "sunlight_absorbed_by_an_opaque_piece_percent": 48, "daylight_through_a_10_nm_film_percent": 31, "width_of_hyperbolic_range_eV": 0.0, "absorption_of_a_small_sphere_in_water_um2_per_um3": {"400 to 700 nm": 17, "700 to 1350 nm": 7.2}, "mean_interband_ε2_from_800_to_2500_nm": 23}, "ground_state": {"method": "r²SCAN", "program": "dft", "energy_above_hull_meV_per_atom": 66, "magnetic_order": "none"}, "notes_on_the_results": {"notes": ["The free electrons' plasma energy is 3.88 eV (4.2 along a, 3.3 along b and 4.1 along c). The plasmon is given for light polarised along a, where the crystal conducts best. With the transitions between bands, the lowest plasmon lies at 7.12 eV, where that polarisation's ε₁ rises through zero and ε₂, with the free electrons' part, is 1.2. By axis, the lowest plasmons are: 7.12 eV along a, 7.81 eV (a zero at 0.93 eV is too damped) along b and 7.01 eV (a zero at 0.47 eV is too damped) along c.", "Up to 8 eV, the mean ε₂ of the transitions between bands has a local peak of 48 at 0.6 eV. For light polarised along a, the ε₂ of the transitions between bands is already over 1 at 0.3 eV, the lowest energy that is looked at, so no onset is given. A clear window, in which it stays under 1 just above the plasmon, is looked for only where the plasmon lies under 5 eV.", "At 633 nm, by axis, ε is −1.9 + 16i along a, 6.4 + 10i along b and −0.63 + 15i along c. Depending on the polarisation, it reflects 52% along a, 37% along b and 50% along c, a contrast of 16 points by the unrounded values.", "Between 0.5 and 5 eV, a small sphere of it in water absorbs with its most prominent peak at 0.85 eV, where its cross-section for each volume is 9.1 μm² per μm³ and ε is −3.1 + 3.8i for the polarisation that absorbs most. By 5 eV that cross-section has risen further, to 169. The sphere's plasmon needs ε₁ near −3.5 and a small ε₂.", "From 0.93 eV to 4.20 eV, ε₁ is negative for one polarisation and positive for another, and that is the widest of several such stretches. But to count as hyperbolic it has to be larger in size than ε₂ in both, and no such range is 0.05 eV wide. Within that stretch it comes nearest at 1.00 eV, where ε is −17 + 24i along a, 2.4 + 3.5i along b and −18 + 26i along c."]}, "run_times": {"this_property": ["r²SCAN single point with independent-particle optics (12 atoms, 243 k-points, 201 bands, k·p interpolation between the k-points): 2.5 min on 4 vCPUs (AMD EPYC)."]}}